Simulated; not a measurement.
{"formula": "FrBiMnCl6", "space_group": "P312", "property": "band gap", "method": {"name": "HSE06, without phonons or spin–orbit coupling, but for the values that name the coupling", "program": "dft", "known_error": "In our tests on 44 magnetic insulators of 3d metals, HSE06 missed the measured gap, mostly an edge of absorption, by 0.7 eV on average, and was usually too wide."}, "notes": ["The least direct gap is taken within one spin.", "HSE06's band edges were sought on its k-mesh, at points where the ground state's bands lie at or near their edges, and where its own levels pointed to a narrower gap. So a place that symmetry doesn't fix is usually taken from those bands, and is only rough.", "Excitations within a partly filled d shell can absorb light far below this gap.", "That is with the moments along c, and is only an estimate, since a magnet's band edges may be other states in the two methods.", "Coordinates of k are in the reciprocal axes of the conventional cell.", "The remaining notes are on the crystal's structure and ground state.", "Nearly all the compounds of Fr from which the hull is built are copies of like elements' compounds, so a missing competing phase is likelier than usual.", "r²SCAN+U+rVV10 can choose the wrong magnetic order, or give one to a crystal that really has none."], "caution": "The crystal's structure or ground state is in some doubt; see the notes after the results.", "structure": {"cell": {"a": 6.839, "c": 7.824}, "sites": [["Fr", "1a", 0, 0, 0], ["Bi", "1d", "1/3", "2/3", 0.5], ["Mn", "1f", "2/3", "1/3", 0.5], ["Cl", "6l", 0.3822, 0.0188, 0.3073]], "relaxed_in": "r²SCAN+U+rVV10 (U = 1.7 eV on Mn)", "starting_structure": "a guess, made by putting other elements into another crystal's structure, with its cell estimated from like compounds, by learned potentials and a fit to DFT's volumes"}, "values": {"band_gap_eV": 4.76, "gap_type": "indirect", "valence_top_at": "near k = (0.67, −0.33, 0.23)", "conduction_bottom_at": "A", "least_direct_gap_eV": 4.82, "least_direct_gap_at": "near k = (0, 0, 0.4)", "band_gap_with_spin_orbit_eV": 3.69, "sizes_of_the_largest_moments_within_atomic_spheres_μB": {"Mn": 4.51}}, "ground_state": {"method": "r²SCAN+U+rVV10", "program": "dft", "energy_above_hull_meV_per_atom": 38, "band_gap_eV": 4.06, "band_gap_with_spin_orbit_eV": 2.98, "magnetic_order": "ferromagnetic", "kind_of_order_is_decided_in_this_method": false}, "notes_on_the_results": {"notes": ["Both edges belong to the majority spin.", "The gap with spin–orbit coupling is HSE06's, less the 1.07 eV that the coupling takes from the gap in r²SCAN+U+rVV10 on this structure.", "The remaining notes are on the crystal's structure and ground state.", "The magnetic order is undecided, since the lowest states are too close to rank with confidence.", "The gap depends on the order: in r²SCAN+U+rVV10 and on the same k-points, another state, with opposed spins and no net moment, has a gap that is 0.07 eV wider."]}, "run_times": {"this_property": ["HSE06 single point with band energies (9 atoms, 3×3×3 k-mesh, bands at 7 k-points, spin-polarised): 49 s on 16 vCPUs (AMD EPYC)."]}}